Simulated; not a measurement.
{"formula": "Li2AgIn8", "space_group": "P4/mmm", "property": "relaxed structure and formation energy", "method": {"name": "r²SCAN", "program": "dft", "known_error": "On alloys and other crystals with few anions or none in our tests, it missed measured formation enthalpies by 0.05 eV per atom and volumes by 1.5% on average. Its competing phases and elements may have used any of our builds. Put on one zero, their energies agreed within 0.13 meV per atom in nine of ten, but about one magnetic run in fifty ended in another state."}, "notes": ["A learned potential took the relaxation's first steps, and DFT finished it. No distortion of lower symmetry was looked for, except any that an order of spins or orbitals brings, so the crystal may be unstable against one.", "The hull is built from a list of measured and predicted phases of these elements, in the same method. Most of those were relaxed by a learned potential and then loosely by DFT, which in a few left the potential's cell as it was.", "In our tests the cohesive energies of 22 transition metals missed by 0.4 eV per atom on average, and a compound carries its elements' errors in proportion.", "The states at the Fermi level are averaged over about 0.1 eV.", "A label such as In1 counts that element's sites, in the structure's order.", "The formation energy is relative to bcc Li, fcc Ag and tetragonal In.", "Our list of phases has no other structure of this formula, so none was compared."], "structure": {"cell": {"a": 4.645, "c": 11.969}, "sites": [["Li", "2g", 0, 0, 0.3227], ["Ag", "1a", 0, 0, 0], ["In", "2e", 0, 0.5, 0.5], ["In", "2h", 0.5, 0.5, 0.3136], ["In", "4i", 0, 0.5, 0.1395]], "relaxed_in": "r²SCAN", "before_relaxation": {"source": "a calculated one from the Alexandria database", "space_group": "P4/mmm", "cell": {"a": 4.671, "c": 12.187}, "sites": [["Li", "2g", 0, 0, 0.3233], ["Ag", "1a", 0, 0, 0], ["In", "2e", 0, 0.5, 0.5], ["In", "2h", 0.5, 0.5, 0.3153], ["In", "4i", 0, 0.5, 0.1402]]}}, "values": {"formation_energy_eV_per_atom": -0.147, "energy_above_hull_meV_per_atom": 20, "cohesive_energy_eV_per_atom": 2.44, "band_gap_eV": 0.0, "states_at_fermi_level_per_eV_per_atom": 0.39, "unenhanced_sommerfeld_coefficient_mJ_per_K2_per_mol_of_atoms": 0.91, "density_g_per_cm3": 6.69, "volume_Å3_per_atom": 23.47, "magnetic_order": "none", "dimensions_of_bonding": 3, "is_polar": false, "nearest_neighbours_Å": {"Ag–In": 2.86, "In–In": 3.12, "Li–In": 3.15}, "neighbours": {"Li": "12 In (4 at 3.15, 4 at 3.19 and 4 at 3.29 Å) [cuboctahedron]", "Ag": "8 In at 2.86 Å [cube]", "In1": "4 Li at 3.15 Å and 8 In (4 at 3.22 and 4 at 3.28 Å) [cuboctahedron]", "In2": "8 In (4 at 3.12 and 4 at 3.22 Å) and 4 Li at 3.29 Å [cuboctahedron]", "In3": "2 Ag at 2.86 Å, 7 In (2 at 3.12, 4 at 3.28 and 1 at 3.34 Å) and 2 Li at 3.19 Å"}, "shortest_distances_of_other_pairs_Å": {"Li–Ag": 3.86}, "lowest_mixture_of_other_formulas": [{"formula": "LiIn12", "space_group": "Im-3", "share_of_atoms": 0.394, "formation_energy_eV_per_atom": -0.072, "structure_is_from": "Alexandria"}, {"formula": "Li5In6", "space_group": "P-1", "share_of_atoms": 0.333, "formation_energy_eV_per_atom": -0.364, "structure_is_from": "our own calculations"}, {"formula": "AgIn2", "space_group": "Fm-3m", "share_of_atoms": 0.273, "formation_energy_eV_per_atom": -0.066, "structure_is_by_analogy": true}], "energy_above_that_mixture_meV_per_atom": 20}, "notes_on_the_results": {"notes": ["The AgIn₂ in the mixture lies 19 meV per atom below a measured form, which is in space group I4/mcm (COD 1509415).", "The relaxed crystal is itself among the listed phases, one from Alexandria.", "No lower state came from starting with parallel or opposed spins."]}, "run_times": {"relaxation_and_ground_state": ["The learned potential PET-MAD, first guess at the structure, which DFT may not use (11 atoms): 11 s on 4 vCPUs (AMD EPYC).", "r²SCAN single point, 11 runs (11 atoms): from 7 s (128 k-points, light settings) to 32 s (128 k-points, spin-polarised, light settings) on 4 vCPUs, summing to 3.4 min.", "r²SCAN relaxation, 2 runs (11 atoms, 6 steps): 11 s (384 k-points) and 13 s (144 k-points) on 16 vCPUs (Intel Xeon).", "r²SCAN single point with band energies (11 atoms, 196 k-points, bands at 101 k-points): 12 s on 16 vCPUs (Intel Xeon).", "Together these used 24 vCPU-minutes."]}}